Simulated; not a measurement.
{"formula": "Cs2InSn2Br7", "space_group": "I4/mmm", "property": "orbital make-up of the electronic states", "method": {"name": "r²SCAN+rVV10, with Löwdin's projections of the states", "program": "our DFT code", "known_error": "In our tests on 61 crystals, our DFT code and VASP agreed within 0.05 eV on a centre and 1 point on a share nine times in ten, but another choice of orbitals often changes a share by 10 to 60% of itself, and typically moves a centre by 0.1 eV, or by 0.3 for an early metal's d and 0.7 for a metal's p."}, "notes": ["Our DFT code projects the states on free atoms' orbitals, made orthogonal by Löwdin's method, and our own script averages over energy, so counts and shares are approximate.", "A shell's centre is the mean energy of the middle 80% of its filled states, over all its element's atoms, and its marks are the means around their 10% and 90% points. Its count includes its share of the bonds, so a formally empty shell has one too.", "Energies are from the valence-band top, and states are counted down to −17 eV. A shell may have gaps between its marks, so its centre is a mean and needn't be a level. Weight in a distant band can pull a mark far out, and the centre too.", "The shares of the highest filled and the lowest empty state are means over any states that are degenerate with them. Those within 0.3 eV can differ, since a flatter band nearby can outweigh that state.", "The rest of the states lies in shells that aren't named, such as most elements' outer s, or in no orbital, as between the atoms. Most metals' empty p shells aren't projected on, so their neighbours' counts and shares take in part of that weight.", "The empty d shell of Cs isn't projected on, so the other atoms' shares take in part of that weight.", "These states are calculated without spin–orbit coupling, which would split Br 4p, Cs 5p, In 5p and Sn 5p.", "The remaining notes are on the crystal's structure and ground state.", "The gap of a halide in r²SCAN+rVV10 is typically 25 to 35% too narrow, by our tests.", "With spin–orbit coupling a gap in r²SCAN+rVV10 is usually too narrow, so it needn't be nearer the real one than the gap without."], "values": {"filled_shells": {"Cs 5p": {"electrons_per_atom": 6.0, "centre_eV": -9.07, "lower_mark_eV": -9.1, "upper_mark_eV": -9.0}, "In 5s": {"electrons_per_atom": 2.0, "centre_eV": -4.6, "lower_mark_eV": -5.3, "upper_mark_eV": -3.1}, "In 5p": {"electrons_per_atom": 0.5, "centre_eV": null, "lower_mark_eV": null, "upper_mark_eV": -3.1}, "Sn 5s": {"electrons_per_atom": 1.9, "centre_eV": -6.03, "lower_mark_eV": -9.5, "upper_mark_eV": -1.1}, "Sn 5p": {"electrons_per_atom": 1.6, "centre_eV": null, "lower_mark_eV": null, "upper_mark_eV": -2.5}, "Br 4p": {"electrons_per_atom": 5.5, "centre_eV": -3.42, "lower_mark_eV": -5.3, "upper_mark_eV": -2.5}}, "shares_within_0.3_eV_of_the_valence_band_top_percent": {"Br 4p": 52, "Sn 5s": 36, "Sn 5p": 9, "the rest": 3}, "shares_within_0.3_eV_of_the_conduction_band_bottom_percent": {"Sn 5p": 81, "Br 4p": 5, "the rest": 14}, "shares_of_the_highest_filled_state_percent": {"Br 4p": 55, "Sn 5s": 39, "Sn 5p": 4, "the rest": 2}, "shares_of_the_lowest_empty_state_percent": {"Sn 5p": 83, "Br 4p": 2, "the rest": 15}}, "structure": {"cell": {"a": 5.728, "c": 28.979}, "sites": [["Cs", "4e", 0, 0, 0.1777], ["In", "2a", 0, 0, 0], ["Sn", "4e", 0, 0, 0.4005], ["Br", "2b", 0, 0, 0.5], ["Br", "4e", 0, 0, 0.2998], ["Br", "8g", 0, 0.5, 0.091]], "relaxed_in": "r²SCAN+rVV10", "starting_structure": "a calculated one from the Alexandria database"}, "ground_state": {"method": "r²SCAN+rVV10", "program": "our DFT code", "energy_above_hull_meV_per_atom": 108, "magnetic_order": "none"}, "notes_on_the_results": {"notes": ["Part of In 5p lies far down, among the s bands, which pull its lower mark down to −15.1 eV, and can pull its centre too, which comes out at −4.89 eV, so neither is given as a value.", "Part of Sn 5p lies far down, among the s bands, which pull its lower mark down to −15.8 eV, and can pull its centre too, which comes out at −6.02 eV, so neither is given as a value.", "The highest energy at which Cs 5p holds most of the states is −9.00 eV, and the next band begins 0.15 eV above that."]}, "run_times": {"this_property": ["Our DFT code, r²SCAN+rVV10 single point with density of states (12 atoms, 5×5×5 k-mesh, 10×10×10 k-mesh for the density of states): 56 s on 16 vCPUs (Intel Xeon)."]}}